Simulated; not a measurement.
{"formula": "Ca4In2O", "space_group": "I4_1/amd", "property": "pair of antisites", "of": {"defect": "Ca and In on each other's sites", "charge": 0}, "method": {"name": "r²SCAN supercell, relaxed in a fixed cell", "program": "dft", "known_error": "It wasn't checked against measurement; in our tests larger cells changed it by up to 0.52 eV, and may change it by more where the two atoms aren't neighbours or leave their sites."}, "notes": ["Two nearby atoms of unlike elements, from among Ca and In, were exchanged in a supercell of 56 atoms that repeats every 9.8 Å, and all atoms were relaxed in the fixed cell.", "An element's sites are numbered in the order in which the structure lists them."], "caution": "The crystal's structure or ground state is in some doubt; see the notes after the results.", "values": {"energy_to_exchange_two_nearby_atoms_eV": 3.01}, "structure": {"origin_choice": 2, "cell": {"a": 4.921, "c": 27.595}, "sites": [["Ca", "8e", 0, 0.25, 0.1254], ["Ca", "8e", 0, 0.25, 0.7902], ["In", "8e", 0, 0.25, 0.2881], ["O", "4a", 0, 0.75, 0.125]], "relaxed_in": "r²SCAN", "starting_structure": "a calculated one, made by putting other elements into a structure from the Materials Project or the Crystallography Open Database and relaxing it with the learned potential PET-OMat"}, "ground_state": {"method": "r²SCAN", "program": "dft", "energy_above_hull_meV_per_atom": 24, "magnetic_order": "none"}, "notes_on_the_results": {"notes": ["The cheapest pair is Ca2–In (3.28 Å), whose exchange takes 3.01 eV.", "The mean distance to the atoms that were nearest to each site goes from 2.34 to 3.03 Å with In on Ca2's site (1 O) and from 3.39 to 3.56 Å with Ca on In's site (9 Ca and 3 In, which end at 3.11 to 3.99 Å). Those atoms are each site's nearest before the swap, and needn't be so afterwards. One In atom moves by 0.7 Å.", "A learned potential (PET-OMat) gave DFT its first guesses, and found no other low minimum by pushing the atoms around this pair, leaving aside any in which it goes back. Also relaxed: Ca1–In (3.44 Å), 0.08 eV higher; Ca1–In (3.43 Å), 0.17 eV higher; Ca2–In (3.48 Å), 0.22 eV higher. Part of that comparison is only on the relaxation's coarser k-points.", "The remaining notes are on the crystal's structure and ground state.", "The ground state's bands, in r²SCAN, touch or overlap only slightly, and that functional can close a real gap."]}, "run_times": {"this_property": ["The learned potential PET-OMat, relaxations of a supercell with an antisite pair (56 atoms, 4 defect positions): 26 s on 16 vCPUs (AMD EPYC).", "r²SCAN relaxation in a fixed cell, 5 runs (56 atoms, 12 k-points): from 36 s (4 steps) to 66 s (6 steps) on 16 vCPUs (AMD EPYC), summing to 4.2 min.", "r²SCAN single point, 3 runs: from 24 s (14 atoms, 588 k-points) to 5.4 min (56 atoms, 147 k-points) on 16 vCPUs (AMD EPYC), summing to 10 min.", "r²SCAN single point (14 atoms, 48 k-points): 12 s on 4 vCPUs (AMD EPYC).", "Together these used 4.0 vCPU-hours.", "Its runs, timed or not, include those on the perfect crystal."]}}